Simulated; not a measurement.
{"formula": "Nb3Ni3C", "space_group": "Fd-3m", "property": "magnetic ground state among collinear orders", "method": {"name": "r²SCAN", "program": "dft", "known_error": "On metals of V to Ni other than oxides and halides in our tests, it told rightly whether a magnet has a net moment or is an antiferromagnet in 82 of 96, made strong magnets' net moments 14% too large on average, and gave moments to 13 of 22 that have no magnetic order. Its competing phases and elements may have used one too. Put on one zero, their energies agreed within 0.13 meV per atom in nine of ten, but about one magnetic run in fifty ended in another state."}, "notes": ["The moments are spins alone, and a site's is that within a sphere whose radius is about 0.4 of its atom's shortest bond.", "A label such as Ni1 counts that element's sites, in the structure's order.", "The polarisation is averaged over about 0.1 eV.", "Moments that are too large can reverse the polarisation's sign, as they do in iron.", "In our tests r²SCAN made most magnetic metals' net moments too large, a few by over half. A weak moment can be several times too large, and even a large one may not be real."], "caution": "Some of these results are doubtful; see the notes after them.", "structure": {"origin_choice": 2, "cell": {"a": 11.315}, "sites": [["Nb", "48f", 0.4289, 0.125, 0.125], ["Ni", "16c", 0, 0, 0], ["Ni", "32e", 0.2056, 0.2056, 0.2056], ["C", "16d", 0.5, 0.5, 0.5]], "relaxed_in": "r²SCAN", "starting_structure": "a calculated one from the Materials Project"}, "values": {"magnetic_order": "ferromagnetic", "kind_of_order_is_decided_in_this_method": true, "net_moment_μB_per_formula_unit": 1.28, "magnetisation_T": 0.16, "site_moments_μB": {"Nb": 0.08, "Ni1": 0.09, "Ni2": 0.41}, "spin_polarisation_at_fermi_level_percent": 16, "list_of_orders": [{"order": "parallel spins", "energy_meV_per_magnetic_atom": 0}, {"order": "spins opposed in 1/4 of the Ni2–Ni2 pairs at 4.12 Å and 3/4 at 6.81 Å (0.2 μB on Ni)", "energy_meV_per_magnetic_atom": 9.8}, {"order": "spins opposed in 1/4 of the Ni2–Ni2 pairs at 4.12 Å and 7/12 at 6.81 Å (0.2 μB on Ni)", "energy_meV_per_magnetic_atom": 9.9}, {"order": "no moments", "energy_meV_per_magnetic_atom": 10.9}]}, "ground_state": {"method": "r²SCAN", "program": "dft", "energy_above_hull_meV_per_atom": 87}, "notes_on_the_results": {"notes": ["By their coarse meshes of k-points, the list's energies can be several meV off.", "DFT often gives a metal weak moments that the real one lacks, so this one's may not be real.", "This is the lowest state found from 12 collinear starts. The list's distances and energies, per magnetic atom, are from rougher runs with fewer k-points, on the structure relaxed from parallel spins. With the full k-points, and relaxed only where that promised a gain, the best other state lies 10.1 meV per magnetic atom higher. The atoms that count as magnetic here are 2/3 of the Ni."]}}